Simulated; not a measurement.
{"molecule": "AlMe2(nPr)", "what": "The cross section and rate for the ionisation of dimethyl(propyl)aluminium by electrons, with its polarisability, in the gas", "formula": "C5H13Al", "ligands": {"Me": "methyl", "nPr": "propyl"}, "about": "Each species is calculated as one molecule in vacuum, in its lowest form found. Molecules are chosen to fill series, and some have never been made.", "series": ["The ions of MMe2(nPr), in the gas", "The ions of Al(nPr)X2, in the gas", "The ions of AlMe2X, in the gas"], "method": {"structure": "The lowest form found of the neutral, a singlet, from starts that the learned potential OrbMol-v2 proposed. It was relaxed in ωB97X-D3(BJ), in PySCF.", "cross_section": "The binary-encounter-Bethe (BEB) model of Kim and Rudd (Phys. Rev. A 50, 3954), a formula with no fitted constant, on the binding and kinetic energies of Hartree–Fock orbitals from PySCF 2.15.1. Those are in def2-TZVP. The level with the largest share (98%) of the orbital that ωB97X-D3(BJ)'s ion lacks is moved to ωB97M-V's vertical ionisation energy, as is any that lies above that, and the others keep Hartree–Fock's energies, which are often too deep. The rates depend strongly on those levels, so they're rougher than the peak. It's the total over all the ions that a collision gives, but leaves out excitation followed by autoionisation. Orbitals of like energies are listed together. Atoms beyond Ne have that basis uncontracted, and SBKJC core potentials, after Huo and Kim (Chem. Phys. Lett. 319, 576). Ionisation from those cores is left out.", "on_G₀W₀'s_levels": "The same sum, on ωB97X-D3(BJ)'s orbitals in that basis, with their binding energies from PySCF's G₀W₀ (density-fitted, by analytic continuation), and with no level moved. Each estimates a band of the photoelectron spectrum, without spin–orbit coupling, though beyond about 20 eV a real band often breaks up into satellites. Levels that DFT puts deeper than 40 eV only keep DFT's energies, and are marked so. A level's make-up is Löwdin's, in the free atoms' orbitals.", "dipole_and_polarisability": "ωB97M-V without its VV10 term, in PySCF, with all electrons in x2c-TZVPPall and diffuse functions. The polarisability is the electronic part alone, from the dipole in small static fields."}, "checks_against_measurements": ["On 13 measured peak cross sections of main-group molecules (etchants, CO2 and halides of Si, Ga, Ge and Sn), BEB on Hartree–Fock's levels is off by a mean of 1.54 Å² (20.6%), and it misses the limits that were set beforehand (20% in values, 50% in their differences, and 85% of those with the right sign). Its mean signed error is -9.8%, and its largest is 3.71 Å². Its differences between related molecules are 38% off, and 10 of the 11 that are clearly not zero have the right sign. On those 13, BEB on G₀W₀'s levels is off by 22.7%, and misses the limits too. On 7 more (alcohols, oxides of nitrogen and C2H2), which are too few to judge, the two are off by 12.5% and 20.6%, or 16.1% and 19.5% with a rough value for SiMe4.", "The rates, and the cross sections away from the peak, aren't checked.", "On 240 measured photoelectron bands up to 20 eV, of 50 small closed-shell molecules with no metal (matched in order), G₀W₀ is off by a mean of 0.24 eV (1.6%) and at most 1.0 eV, which passes the limit of 3% that was set beforehand. On 58 measured first bands of closed shells, many with heavy atoms, G₀W₀ is off by a mean of 0.15 eV (1.3%) and at most 0.5 eV, which passes the limit of 3% that was set beforehand. Radicals' aren't checked.", "On 16 measured polarisabilities (of hydrides, halides, three metallocenes and OsO4), ωB97M-V is off by a mean of 0.31 Å³ (3.6%), which passes the limit of 6% that was set beforehand, as do its trends. It had no case like this one, so this counts as unchecked."], "vertical_ionisation_energy_eV": {"ωB97M-V": 9.18, "PBE0-D3(BJ)": 8.91, "r²SCAN-D4": 8.74, "B2GP-PLYP-D3(BJ)": 9.15, "CCSD(T)": 9.31}, "Hartree–Fock_orbitals_[binding_eV,kinetic_eV,electrons]": [[10.1, 29.0, 2, "moved to the ionisation energy"], [10.6, 27.6, 2], [12.7, 28.9, 2], [12.8, 32.9, 2], [13.3, 25.7, 2], [13.9, 24.1, 2], [14.3, 24.9, 6], [14.6, 25.5, 4], [16.1, 25.1, 2], [16.7, 22.7, 2], [21.3, 32.5, 2], [24.7, 32.6, 6], [28.4, 34.2, 2], [304.7, 435.9, 10]], "BEB_cross_section_Å²": {"10 eV": 0.14, "12 eV": 0.666, "15 eV": 2.22, "20 eV": 6.39, "30 eV": 12.1, "50 eV": 16.7, "70 eV": 17.4, "100 eV": 16.7, "200 eV": 13.0, "500 eV": 7.46, "1000 eV": 4.49}, "its_peak": {"eV": 70, "Å²": 17.4}, "BEB_rate_coefficient_for_Maxwellian_electrons_m³_per_s": {"kT = 2 eV": {"value": 4e-16, "with_the_methods'_highest_and_lowest_ionisation_energies": [3.9e-16, 4.7e-16]}, "kT = 3 eV": {"value": 3.3e-15, "with_the_methods'_highest_and_lowest_ionisation_energies": [3.3e-15, 3.7e-15]}, "kT = 5 eV": {"value": 2.3e-14, "with_the_methods'_highest_and_lowest_ionisation_energies": [2.2e-14, 2.4e-14]}, "kT = 10 eV": {"value": 1.2e-13, "with_the_methods'_highest_and_lowest_ionisation_energies": [1.2e-13, 1.2e-13]}}, "on_G₀W₀'s_levels": {"G₀W₀_levels_[binding_eV,kinetic_eV,electrons,make-up]": [[9.5, 29.8, 2, "72% C 2p"], [10.1, 28.3, 2, "77% C 2p"], [12.0, 29.4, 2, "55% C 2p, 42% H 1s"], [12.0, 33.6, 2, "74% C 2p, 23% H 1s"], [12.6, 27.4, 2, "61% C 2p, 30% H 1s"], [13.1, 23.4, 2, "64% C 2p, 20% H 1s"], [13.6, 25.5, 6, "59% C 2p, 37% H 1s"], [13.8, 25.8, 4, "64% C 2p, 32% H 1s"], [15.1, 25.5, 2, "68% C 2p, 27% H 1s"], [15.6, 22.9, 2, "67% C 2p, 27% H 1s"], [19.2, 33.3, 2, "35% H 1s, 33% C 2s"], [21.7, 33.4, 6, "50% C 2s, 36% H 1s"], [24.6, 34.9, 2, "62% C 2s, 25% H 1s"], [278.8, 435.5, 10, "99% C 1s", "DFT's"]], "BEB_cross_section_Å²": {"10 eV": 0.075, "12 eV": 0.673, "15 eV": 2.82, "20 eV": 7.46, "30 eV": 13.8, "50 eV": 18.4, "70 eV": 19.1, "100 eV": 18.2, "200 eV": 14.0, "500 eV": 8.02, "1000 eV": 4.81}, "its_peak": {"eV": 68, "Å²": 19.1}, "BEB_rate_coefficient_for_Maxwellian_electrons_m³_per_s": {"kT = 2 eV": 4.6e-16, "kT = 3 eV": 3.9e-15, "kT = 5 eV": 2.6e-14, "kT = 10 eV": 1.4e-13}, "agreement": "Its first level, at 9.51 eV, is 4% above ωB97M-V's vertical ionisation energy. Its peak is 10% above that on Hartree–Fock's levels, and its rate at kT = 3 eV is 17% above theirs."}, "in_ωB97M-V": {"dipole_moment_D": 0.21, "mean_polarisability_Å³": 13.5}, "atoms_in_ωB97X-D3(BJ)_Å": "Al 0.000 0.000 0.000; C 0.420 -1.067 -1.586; H -0.506 -1.416 -2.079; H 0.981 -1.979 -1.315; H 1.011 -0.523 -2.340; C -0.996 -0.844 1.459; H -1.234 -0.158 2.288; H -1.948 -1.270 1.095; H -0.427 -1.690 1.884; C 1.729 1.677 2.335; C 0.649 2.420 1.547; C 0.510 1.892 0.111; H 2.710 1.764 1.838; H 1.837 2.065 3.360; H 1.493 0.600 2.418; H 0.882 3.500 1.551; H -0.314 2.319 2.077; H -0.250 2.480 -0.440; H 1.451 2.057 -0.447", "run_times": ["ωB97X-D3(BJ) relaxations of a neutral species, with its vibrations, and its single points in four functionals and with spin–orbit coupling, and its ions at that structure, its Hartree–Fock orbitals and its dipole in small fields, in PySCF (19 atoms): 344 s on 8 vCPUs (AMD EPYC).", "ωB97X-D3(BJ) single points of a neutral and its cation, with the neutral's Hartree–Fock orbitals and G0W0 levels, in PySCF (19 atoms): 82 s on 4 vCPUs (Intel Xeon)."]}